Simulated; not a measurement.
{"reaction": "[GeF₂(OH)₄]²⁻ + 2 H⁺ + 2 e⁻ ⇌ [GeOF₂]²⁻ + 3 H₂O", "what": "Reduction of Ge(IV) with 2 × fluoride, at a net charge of −2, to Ge(II), with a proton for each electron", "ligand": {"name": "fluoride", "as_a_neutral_molecule": "HF", "SMILES_without_its_movable_protons,_and_with_its_donors_numbered": "[F-:1]"}, "about": "An equilibrium in water at 25 °C and infinite dilution, of the sort that decides what wet etches, cleans and polishes dissolve and keep in solution. A complex here has one central atom, and is given in its lowest form found, with whatever number of bound waters that has. Ions and ligands are crossed to fill series, so many of these species would really precipitate, polymerise or react further, or form too slowly to be seen, and none of that is considered.", "series": ["Reduction of M(IV) with 2 × fluoride, at a net charge of −2, to M(II), with a proton for each electron", "Reduction of Ge(IV) with 2 × L, at a net charge of −2, to Ge(II), with a proton for each electron", "Reduction of Ge(IV) with n × fluoride, at a net charge of −2, to Ge(II), with a proton for each electron", "Reduction of Ge(IV) with 2 × fluoride, at a net charge of q, to Ge(II), with a proton for each electron"], "method": {"solvent": "There are two models of the water, both inside a continuum. The fuller one gives each solute 12 explicit outer waters, beyond any that are bound to its centre. The other has no outer waters. The continuum has no hydrogen bonds, and hydrates small or highly charged ions too weakly, so without outer waters a reaction that neutralises charge is often too favourable by many powers of ten.", "structures": "The learned potential OrbMol-v2, with a cheap continuum and corrections from DFT, searched the number of bound waters, the donors, the protons' places, the shape and the conformation. The lowest forms were then relaxed in B3LYP-D4 by PySCF, in C-PCM water with SMD's radii, with def2-SVP on H to F, def2-TZVP on heavier atoms (less the main groups' f functions), and diffuse functions on N, chalcogens and halogens. They were ranked by their free energy in ωB97M-V, the main method, less 8 kJ/mol for each bound water, which is our estimate of its gain from outer waters. The lowest was given outer waters, as were any close second and any likely form with one or two more bound waters, which may last only among outer ones. The lowest of those was then taken, by that method and the potential's vibrations, or by DFT's own where those were in doubt. It's used in every method. The model with no outer waters uses the form from which that cluster was begun, which needn't be its own lowest. Except under its clusters, a species is described below as it is with no outer waters.", "outer_waters": "The learned potential searched about 250 arrangements of the outer waters on that form, and B3LYP-D4 relaxed the whole of the likeliest cluster in which the solute keeps its protons and ligands. Its vibrations are from one-sided differences of DFT's forces, less the potential's estimate of their anharmonic error. A solute X has the chemical potential of X(H₂O)₁₂, less that of (H₂O)₁₂ at a twelfth of the liquid's concentration. One minimum so stands for the liquid's many arrangements. Bound waters may come off as it relaxes, which leaves more than 12 outer ones, and those further ones are subtracted at water's own chemical potential. The solute's conformation isn't searched again among the waters, so it may keep an inner hydrogen bond that they would really open. A free ligand, or an ion with only water's ligands, usually has the mean of two or three independent searches. Any CCSD(T) value with outer waters is ωB97M-V's, plus what CCSD(T) changes in the reaction without them, in which each proton is for this counted as H₃O⁺ less H₂O. There is none if a species has another form among the waters.", "free_energies": "All methods share the terms for nuclear motion: a rigid rotor with B3LYP-D4's unscaled harmonic vibrations, from differences of its forces, with Grimme's free-rotor entropy for modes under about 100 cm⁻¹. Small imaginary wavenumbers, which waters' nearly free turns often give, count as real. The terms include the spin's multiplicity and the symmetry number, which for a complex and its clusters is that of its donors on the nearest ideal polyhedron, halved if it's chiral and its ligand isn't. A linear complex has the whole molecule's, if that is larger. Other forms, conformers and orbital degeneracy aren't counted. Solutes are at 1 mol/L, and water is the pure liquid.", "energies": "Final energies are single points by PySCF, in the def2-TZVPD basis with density fitting, in SMD's continuum of water at 25 °C, with SMD18's radii for Br and I and at least 2 Å for each metal. Elements past Kr have def2's scalar-relativistic core potentials, and there is no other relativity, no spin–orbit coupling and no counterpoise correction. The second continuum is C-PCM, with 1.2 times the van der Waals radii (1.32 Å for H, and at least 2.4 Å for metals) and no surface tensions. The values in a vacuum are on the same structures. There most ions with two or more negative charges don't bind their last electrons, which only the basis holds in. CCSD(T) is a composite estimate of its basis limit in a vacuum, with ωB97M-V's solvation energy added: Hartree–Fock in quadruple zeta, MP2's correlation extrapolated from triple and quadruple zeta (both by PySCF), and Psi4's DLPNO-CCSD(T) less its local MP2 in triple zeta, with its normal cut-offs, but for a tight one on pairs and looser ones on triples. The bases are jun-cc-pV(n+d)Z for H, B to F and Al to Cl, cc-pwCVnZ for the d block, and aug-cc-pwCVnZ less its highest diffuse shell for the heavier p block, with core potentials from Cu on. The d block's outer cores and the heavier p block's d shells are correlated, and other cores are frozen. On 14 small reactions of ours, the local approximation was 0.014 eV (0.6% of their mean size) from canonical CCSD(T) on average, and at most 0.04 eV (3%), and bound every complex a little too weakly.", "water": "With outer waters, a water molecule's chemical potential is the step from (H₂O)₁₂ to (H₂O)₁₃, by the means of about 16 searches of each. Without them, it's that of one molecule in the continuum, at 55.34 mol/L.", "electrons": "The electron is at the standard hydrogen electrode, with H₂ gas at 1 bar calculated in the same method.", "properties": "Charges, spins and Wiberg's bond orders are of ωB97M-V's orbitals in SMD, in intrinsic atomic orbitals that are built on the free atoms' Hartree–Fock orbitals. The frontier levels are that calculation's too, where the lowest empty one is often a diffuse state, and the dipole is about the centre of mass.", "tests": "Of 464 species that were searched again with twice the starts, 13 came out over 14 kJ/mol lower with outer waters, which is 2.5 powers of ten in a constant, and 13 as much higher. The largest fall was 25 kJ/mol. Of 925 searches of outer waters on ions that had several, 1 ended over 25 kJ/mol above their middle one, or the lower of two. Such a stray is left out, but wouldn't be noticed in a complex with a ligand, which nearly always has only one. In 189 reactions with no outer waters, ωB97M-V/def2-QZVPPD was 2.9 kJ/mol from the main method on average (4.2% of their free energies' mean size). In 189 reactions with no outer waters, ωB97M-V by Psi4 was 0.9 kJ/mol from the main method on average (1.3% of their free energies' mean size).", "runs": "The runs below include those on rival forms, whose warnings needn't apply to the forms that are used."}, "results": [{"model": "with 12 outer waters", "equation": "[GeF₂(OH)₄]²⁻ + 2 H⁺ + 2 e⁻ ⇌ [GeOF₂]²⁻ + 3 H₂O", "known_error": "Against 76 potentials that were measured, or follow from measured constants, ωB97M-V's values with 12 outer waters were 0.20 V off on average (34% of their mean size), with a mean error of +0.12. The other methods' average misses were: PBE0-D3(BJ) 0.19, r²SCAN-D4 0.31, CCSD(T) 0.08 (on 12). Between like-charged cases that differ only in the ion or the ligand, the 104 changes were off by 35% of their measured mean size, and 96% of the 83 of 0.2 V or more had the right sign. Within one oxidation state, the 46 changes were off by 14% of their measured mean size, and 100% of the 35 of 0.2 V or more had the right sign. The check of ωB97M-V, whose marks were 0.3 V, 50% and 85%, was passed. For the 2 with this case's charges, the mean error was −0.12. Too few have this ion or this ligand to give an error for those.", "scatter": "Independent searches of one solute's outer waters scatter by about 6 kJ/mol, which here is a standard deviation of about 0.04 in the value.", "standard potential against the hydrogen electrode, in V": {"ωB97M-V": -0.4, "PBE0-D3(BJ)": -0.26, "r²SCAN-D4": -0.43, "CCSD(T)": -0.22}, "agreement": "The 4 methods agree in sign, and span 0.21, or 52% of ωB97M-V's value. They share the structures and the model of the water, whose errors aren't in that spread."}, {"model": "with no outer waters", "equation": "[GeF₂(OH)₄]²⁻ + 2 H⁺ + 2 e⁻ ⇌ [GeOF₂]²⁻ + 3 H₂O", "known_error": "Against 76 potentials that were measured, or follow from measured constants, ωB97M-V's values with no outer waters were 0.47 V off on average (83% of their mean size), with a mean error of +0.43. The other methods' average misses were: PBE0-D3(BJ) 0.36, r²SCAN-D4 0.27, LC-ωPBE-D3(BJ) 0.44, CCSD(T) 0.29 (on 12). Between like-charged cases that differ only in the ion or the ligand, the 104 changes were off by 29% of their measured mean size, and 99% of the 83 of 0.2 V or more had the right sign. Within one oxidation state, the 46 changes were off by 18% of their measured mean size, and 100% of the 35 of 0.2 V or more had the right sign. The check of ωB97M-V, whose marks were 0.3 V, 50% and 85%, was missed. For the 2 with this case's charges, the mean error was −0.19. Too few have this ion or this ligand to give an error for those.", "standard potential against the hydrogen electrode, in V": {"ωB97M-V": -0.43, "PBE0-D3(BJ)": -0.38, "r²SCAN-D4": -0.55, "LC-ωPBE-D3(BJ)": -0.47, "CCSD(T)": -0.25}, "agreement": "The 5 methods agree in sign, and span 0.30, or 70% of ωB97M-V's value. They share the structures and the model of the water, whose errors aren't in that spread.", "in_another_continuum": {"ωB97M-V in C-PCM": -0.48}}], "change_per_unit_of_pH_V": -0.059, "free_energy's_parts_kJ_per_mol, with H₂ as the reductant": {"ωB97M-V energy in a vacuum": 245.8, "ωB97M-V SMD solvation": -122.6, "B3LYP-D4 nuclear motion, with spin and symmetry": -40.9, "total with no outer waters": 82.3, "ωB97M-V change to the model with outer waters": -5.7, "total with 12 outer waters": 76.6}, "species": [{"species": "[GeF₂(OH)₄]²⁻", "spin": "singlet", "coordination_number": 6, "shape": "octahedral", "opposite_each_other": ["F and OH", "F and OH", "OH and OH"], "bonds_to_the_centre": [{"donor": "F", "B3LYP-D4_lengths_Å": [1.88, 1.893], "ωB97M-V_bond_orders": [0.46, 0.45]}, {"donor": "OH", "B3LYP-D4_lengths_Å": [1.89, 1.901, 1.903, 1.905], "ωB97M-V_bond_orders": [0.58, 0.57, 0.56, 0.56]}], "ωB97M-V_charges_e": {"Ge": 1.72, "F, on average": -0.68, "OH, on average": -0.59}, "most_positive_proton": {"on": "O", "ωB97M-V_charge_e": 0.375, "B3LYP-D4_bond_length_Å": 0.968}, "ωB97M-V_levels_eV": {"highest filled": -9.998, "lowest empty": 0.857}, "ωB97M-V_dipole_D": 5.69, "ωB97M-V_SMD_solvation_energy_kJ_per_mol": -936.2, "CCSD_T1_diagnostic": 0.0147, "B3LYP-D4_zero_point_energy_kJ_per_mol": 149.0, "symmetry_number": 2, "searched": {"relaxations by the learned potential": 264, "constitutions ranked by DFT": 7, "forms that DFT began to relax": 6}, "B3LYP-D4_harmonic_wavenumbers_cm⁻¹": "164 184 187 205 218 249 280 288 297 304 312 315 332 399 416 492 504 534 558 851 859 863 876 3805 3806 3808 3812", "B3LYP-D4_atoms_Å": "Ge 0.000 0.000 0.000; F 0.978 1.348 0.871; F -1.271 1.322 -0.472; O 0.996 0.417 -1.551; O -0.909 -0.253 1.651; O -1.111 -1.246 -0.917; O 1.294 -1.317 0.464; H 0.605 -0.083 -2.282; H -1.647 -0.853 1.474; H -0.683 -2.111 -0.846; H 1.051 -1.653 1.338", "its_clusters_with_outer_waters": [{"hydrogen_bonds_given_to_the_outer_waters": 4, "hydrogen_bonds_taken_from_them": 9, "ωB97M-V_charge_on_them_e": -0.59, "B3LYP-D4_bonds_to_the_centre_Å": {"F": [1.881, 1.895], "OH": [1.874, 1.9, 1.902, 1.905]}, "ωB97M-V_chemical_potential_less_that_with_no_outer_waters_kJ_per_mol": -24.6}], "the_first_cluster's_B3LYP-D4_atoms_Å": "Ge 0.000 0.000 0.000; F 1.187 1.278 0.704; F -0.972 1.417 -0.800; O 1.086 -0.063 -1.526; O -1.015 0.278 1.588; O -1.307 -1.177 -0.723; O 0.998 -1.398 0.811; H 0.531 -0.276 -2.294; H -1.936 0.001 1.435; H -1.057 -2.095 -0.512; H 0.798 -1.438 1.765; O 0.106 -3.766 -0.224; H 0.459 -3.772 -1.140; H 0.532 -2.978 0.195; O -3.556 2.062 -0.389; H -3.574 2.626 0.416; H -2.601 1.880 -0.545; O -3.400 6.317 1.318; H -3.426 5.367 1.582; H -3.056 6.778 2.097; O -1.110 2.675 2.735; H -1.044 1.773 2.305; H -1.011 2.512 3.685; O -3.495 3.623 1.940; H -2.634 3.282 2.311; H -4.173 3.374 2.586; O 3.886 0.939 0.726; H 3.957 -0.037 0.738; H 2.916 1.092 0.704; O -3.686 -0.610 0.488; H -2.896 -0.911 -0.028; H -3.795 0.324 0.201; O -0.852 -1.540 -3.408; H -1.140 -1.399 -2.472; H -0.191 -2.259 -3.334; O 3.609 -1.878 0.623; H 3.852 -2.546 1.281; H 2.625 -1.729 0.731; O 3.070 -1.767 -2.112; H 2.372 -1.096 -1.874; H 3.445 -2.000 -1.237; O 1.134 -3.506 -2.842; H 1.456 -4.235 -3.392; H 1.931 -2.951 -2.623; O 0.068 -1.099 3.613; H -0.440 -0.561 2.947; H -0.517 -1.838 3.835"}, {"species": "[GeOF₂]²⁻", "spin": "singlet", "coordination_number": 3, "shape": "trigonal pyramidal", "bonds_to_the_centre": [{"donor": "F", "B3LYP-D4_lengths_Å": [1.969, 1.97], "ωB97M-V_bond_orders": [0.45, 0.45]}, {"donor": "O", "B3LYP-D4_lengths_Å": [1.763], "ωB97M-V_bond_orders": [1.11]}], "ωB97M-V_charges_e": {"Ge": 0.7, "F, on average": -0.71, "O": -1.28}, "ωB97M-V_levels_eV": {"highest filled": -7.611, "lowest empty": 1.62}, "ωB97M-V_dipole_D": 6.02, "ωB97M-V_SMD_solvation_energy_kJ_per_mol": -966.4, "CCSD_T1_diagnostic": 0.0213, "B3LYP-D4_zero_point_energy_kJ_per_mol": 12.4, "symmetry_number": 1, "searched": {"relaxations by the learned potential": 132, "constitutions ranked by DFT": 2, "forms that DFT began to relax": 7}, "B3LYP-D4_harmonic_wavenumbers_cm⁻¹": "187 223 270 336 362 689", "B3LYP-D4_atoms_Å": "Ge 0.000 0.000 0.000; F 0.761 -0.955 1.546; F 1.091 1.579 0.440; O 1.033 -0.681 -1.256", "its_clusters_with_outer_waters": [{"hydrogen_bonds_given_to_the_outer_waters": 0, "hydrogen_bonds_taken_from_them": 6, "ωB97M-V_charge_on_them_e": -0.6, "B3LYP-D4_bonds_to_the_centre_Å": {"F": [1.948, 1.997], "O": [1.781]}, "ωB97M-V_chemical_potential_less_that_with_no_outer_waters_kJ_per_mol": -57.4}], "the_first_cluster's_B3LYP-D4_atoms_Å": "Ge 0.000 0.000 0.000; F 0.385 -1.473 1.214; F 0.930 1.247 1.252; O 1.387 -0.256 -1.087; O 3.323 -4.247 0.155; H 3.719 -3.641 -0.516; H 3.096 -3.666 0.925; O 1.539 -2.360 -2.628; H 1.423 -1.572 -1.996; H 1.195 -3.144 -2.146; O 4.190 1.580 -3.142; H 4.298 2.530 -2.989; H 3.213 1.451 -3.286; O -0.521 2.551 3.099; H -1.296 2.893 2.628; H -0.006 2.072 2.409; O 2.511 -2.705 2.260; H 3.125 -2.018 2.611; H 1.747 -2.207 1.885; O 4.214 -2.549 -1.873; H 3.313 -2.546 -2.273; H 4.264 -1.653 -1.463; O 1.529 1.094 -3.351; H 1.423 0.611 -2.469; H 1.342 0.402 -4.020; O 4.191 -0.737 3.280; H 4.008 0.029 2.672; H 5.124 -0.954 3.135; O 1.002 -1.189 -4.999; H 0.060 -1.259 -5.214; H 1.118 -1.726 -4.173; O 0.866 -4.545 -1.008; H 1.755 -4.517 -0.565; H 0.828 -5.409 -1.444; O 3.608 1.286 1.569; H 3.854 0.874 0.703; H 2.625 1.317 1.521; O 3.950 -0.001 -0.812; H 4.168 0.593 -1.563; H 2.934 -0.105 -0.878"}], "run_times": ["a search by a learned potential (OrbMol-v2, with a cheap continuum), with single points by B3LYP-D4 in C-PCM water in PySCF, 2 runs (3 to 11 atoms): 18 to 70 s each on 8 vCPUs (AMD EPYC).", "relaxation of the likeliest forms by B3LYP-D4 in C-PCM water, in PySCF (11 atoms): 160 s on 8 vCPUs (AMD EPYC).", "a search by a learned potential (OrbMol-v2, with a cheap continuum), with single points and forces by B3LYP-D4 in C-PCM water in PySCF, 2 runs (7 to 11 atoms): 57 to 69 s each on 8 vCPUs (AMD EPYC, Intel Xeon).", "relaxation of the likeliest forms by B3LYP-D4 in C-PCM water, in PySCF, 2 runs (3 to 7 atoms): 17 to 198 s each on 4 vCPUs (AMD EPYC).", "vibrations by B3LYP-D4 in C-PCM water, in PySCF, 4 runs (2 to 11 atoms): 5 to 258 s each on 4 vCPUs (AMD EPYC, Intel Xeon).", "def2-TZVPD single points in PySCF, in four functionals in SMD water, and in ωB97M-V also in C-PCM and a vacuum, 8 runs (2 to 11 atoms): 5 to 238 s each on 4 vCPUs (AMD EPYC, Intel Xeon).", "a search of outer waters by a learned potential (OrbMol-v2, with a cheap continuum), 2 runs (40 to 47 atoms): 674 to 880 s each on 32 vCPUs (AMD EPYC).", "relaxation with outer waters by B3LYP-D4 in C-PCM water, in PySCF, 2 runs (40 to 47 atoms): 541 to 933 s each on 16 vCPUs (AMD EPYC, Intel Xeon).", "vibrations with outer waters by B3LYP-D4 in C-PCM water, in PySCF, 3 runs (40 to 47 atoms): 962 to 1,267 s each on 32 vCPUs (AMD EPYC).", "def2-TZVPD single points in PySCF, in three functionals in SMD water, 2 runs (40 to 47 atoms): 611 to 794 s each on 16 vCPUs (Intel Xeon).", "a search for forms with more bound waters by a learned potential (OrbMol-v2, with a cheap continuum), with single points by B3LYP-D4 in C-PCM water in PySCF (7 atoms): 21 s on 8 vCPUs (AMD EPYC).", "relaxation by B3LYP-D4 in C-PCM water, in PySCF (2 atoms): 17 s on 4 vCPUs (AMD EPYC)."]}